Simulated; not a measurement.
{"material": "amorphous HfSiO₄", "defect": "Ti in place of Hf", "method": "These results are calculated by density functional theory, in the hybrid HSE06 unless a key names another functional. The film is modelled by 6 periodic cells, with no surface, which were chosen from 8 for a low energy, a wide gap and few dangling bonds. First the learned potential PET-MAD-S 1.6 quenched them from the melt at about 70 K/ps, with springs to keep hot anions from pairing. r²SCAN then aged each by keeping whichever of over 100 local disturbances lowered it, and r²SCAN+rVV10 relaxed it to zero stress. Plain r²SCAN then relaxed its atoms once more. Each site is a random Hf atom of a cell. The film only relaxes about the defect, and isn't melted or annealed with it, so an impurity that was there during growth may be bonded otherwise. Our plane-wave PAW DFT code relaxed each charge at fixed volume and spin, first in r²SCAN (500 eV) from distorted starts and from the neighbouring charges' structures, and then in HSE06 (450 eV) from the best of those, at Γ. Spin–orbit coupling and zero-point motion are left out. Charged cells have Kumagai and Oba's correction, and vertical levels that of Gake et al., both in our own code, with the film's dielectric constants from perturbation theory in r²SCAN, at Γ in one to three of its cells.", "known_error": "In our tests, mostly on vacancies, H and main-group guests in oxides and nitrides, a site's thermodynamic level in HSE06 moved by 0.05 eV in VASP at the same structures (root mean square), by 0.2 in a cell four times as large, and by 0.2 with 60% more starts, which moved a mean of six sites by 0.1. Most hardly moved, and a few by 1 eV or more. Those starts moved HSE06's vertical levels by 0.4 eV, and formation energies in both HSE06 and r²SCAN by 0.2, apart from two sites in Si₃N₄. Where we compared them, HSE06's gaps of such cells lay from about 1.5 eV under measured ones (SiO₂ and AlN) to about 1 over (Nb₂O₅), so whether a level near an edge is in a real film's gap isn't settled.", "check_against_measurements": "In HSE06, eleven vertical levels in amorphous oxides were 0.9 eV from measured absorption, photoemission and detrapping energies (root mean square), which misses our bar of 0.6, though an absorption also has the attraction that these leave out. The error in a change was 1.2 eV, against 2.1 for predicting none. HSE06's thermodynamic levels in two silicate glasses failed against redox potentials in melts: under 80% of pairs were in order, and changes were worse than predicting none. A melt compensates each charge and these cells don't, and the errors follow the defect's charge, by about 1 eV for each unit.", "definitions": "A level is the Fermi level at which two relaxed charges are equal in energy, whatever barrier lies between them. A vertical level keeps the atoms of its first charge, and has no attraction between electron and hole. Each method's edges are its own highest filled and lowest empty levels of the same cell with nothing added. They can be tail states, and they and the film's own traps can lie on the miscoordinated atoms that a fast quench leaves. U is the level at which a charge gains an electron less that at which it loses one. It is given only at sites where every carrier is on or beside the defect, and the spin on the Ti changes in both steps with no bond between anions made or broken, so its mean needn't be the difference of the mean levels. A carrier counts as spread if under about half of it lies in a sphere of 15 atoms' volume. So small a cell can't hold a shallow, hydrogen-like state. A state with no unpaired electron is spin-restricted. Each method has its own state of each charge, which is the lowest that it found, except that one with a spread carrier has to be 0.7 eV lower to count, and one with a carrier trapped elsewhere 0.5 eV. Charges that weren't tried can be lower, as the film itself can trap further carriers. A bond is any contact within 0.45 Å of the covalent radii's sum that no third atom bridges at over 80°. Formation energies have the Fermi level at the method's own valence edge, and exchange atoms with ω-Ti and hcp Hf. They leave out what the glass itself gained, where undoing the defect shows a gain. If the Ti held all the change, its formal valence would be the charge plus 4. An atom's spin or share is that in its Voronoi cell.", "charges_tried": ["+1", "0", "−1", "−2"], "site": "3 of 6", "place_angstrom": [7.66, 9.2, 2.18], "bonds_of_the_Hf_that_was_there_in_r2scan": "O at 1.93, O at 2.15, O at 2.16, O at 2.17, O at 2.19, O at 2.24, O at 2.31 Å", "the_host_cells_atoms_by_number_of_bonds_in_r2scan": {"Hf": {"5": 3, "6": 9, "7": 6}, "O": {"2": 35, "3": 35, "4": 2}, "Si": {"4": 18}}, "structure_before_relaxing_made_from_the_r2scan_host": {"lattice_angstrom": [[11.518, -0.113, 0.34], [-0.113, 11.461, 0.199], [0.34, 0.199, 11.289]], "positions_angstrom": {"Hf1": [6.88, 6.23, 3.73], "Hf2": [9.66, 10.24, 7.6], "Hf3": [7.88, 3.55, 4.8], "Hf4": [10.28, 5.76, 9.98], "Hf5": [1.87, 8.16, 2.47], "Hf6": [10.61, 1.58, 5.61], "Hf7": [9.3, 8.92, 10.45], "Hf8": [7.27, 6.75, 11.38], "Hf9": [7.3, 0.22, 5.04], "Hf10": [2.53, 3.62, 5.85], "Hf11": [1.2, 1.51, 1.29], "Hf12": [2.42, 6.29, 8.42], "Hf13": [11.29, 7.45, 7.28], "Hf14": [5.84, 5.38, 6.86], "Hf15": [1.48, 0.86, 7.5], "Hf16": [9.59, 0.59, 2.69], "Hf17": [4.98, 1.98, 6.75], "O18": [6.54, 9.59, 6.0], "O19": [5.34, 0.03, 6.17], "O20": [5.98, 5.49, 8.83], "O21": [7.21, 1.67, 10.68], "O22": [5.86, 9.75, 2.57], "O23": [10.62, 7.07, 11.47], "O24": [10.53, 7.1, 2.91], "O25": [0.44, 6.56, 8.76], "O26": [6.72, 6.99, 5.91], "O27": [11.37, 9.42, 6.47], "O28": [9.76, 3.47, 5.84], "O29": [6.53, 2.09, 5.36], "O30": [7.47, 4.14, 2.76], "O31": [2.27, 10.68, 8.38], "O32": [4.5, 3.94, 6.6], "O33": [4.78, 9.69, 8.24], "O34": [9.92, 5.5, 7.9], "O35": [4.1, 11.14, 3.84], "O36": [10.92, 6.75, 5.5], "O37": [9.6, 9.0, 1.24], "O38": [0.94, 3.48, 1.36], "O39": [8.79, 10.44, 9.35], "O40": [4.07, 6.64, 6.83], "O41": [8.59, 7.06, 9.86], "O42": [3.47, 5.2, 9.66], "O43": [3.64, 10.18, 10.57], "O44": [4.86, 0.98, 9.79], "O45": [3.94, 9.11, 5.83], "O46": [4.98, 6.28, 3.23], "O47": [0.95, 9.36, 3.75], "O48": [2.9, 8.11, 9.14], "O49": [2.88, 7.24, 4.4], "O50": [5.47, 6.03, 11.29], "O51": [6.28, 4.71, 4.91], "O52": [9.72, 2.86, 8.24], "O53": [4.51, 0.02, 1.01], "O54": [0.67, 8.42, 0.95], "O55": [7.76, 8.18, 4.07], "O56": [0.88, 2.35, 5.79], "O57": [3.36, 9.27, 2.07], "O58": [7.47, 6.99, 1.95], "O59": [11.11, 0.34, 1.5], "O60": [1.78, 7.71, 6.72], "O61": [3.01, 4.6, 4.2], "O62": [3.63, 1.87, 4.95], "O63": [3.06, 2.02, 7.4], "O64": [8.87, 5.54, 4.36], "O65": [5.37, 3.51, 10.48], "O66": [1.83, 4.95, 7.04], "O67": [8.08, 4.77, 0.2], "O68": [8.18, 10.69, 3.71], "O69": [2.5, 6.3, 2.16], "O70": [0.56, 1.94, 8.87], "O71": [9.82, 1.42, 10.4], "O72": [8.67, 0.18, 6.36], "O73": [10.49, 8.63, 8.75], "O74": [10.81, 3.91, 10.33], "O75": [2.63, 1.03, 11.13], "O76": [8.84, 8.62, 6.59], "O77": [10.95, 2.26, 3.45], "O78": [10.83, 11.32, 4.65], "O79": [7.52, 8.84, 11.43], "O80": [8.19, 11.25, 1.25], "O81": [11.07, 0.33, 7.19], "O82": [8.67, 1.66, 4.22], "O83": [1.79, 11.28, 5.4], "O84": [9.98, 4.26, 1.9], "O85": [8.54, 2.22, 1.32], "O86": [6.26, 2.34, 8.23], "O87": [11.47, 4.84, 3.86], "O88": [7.74, 4.32, 6.9], "O89": [2.12, 1.01, 2.9], "Si90": [3.19, 7.68, 5.93], "Si91": [7.57, 8.34, 5.68], "Si92": [10.4, 6.05, 4.17], "Si93": [11.27, 3.71, 2.73], "Si94": [9.3, 4.13, 7.3], "Si95": [10.69, 7.78, 1.45], "Si96": [8.47, 3.89, 1.51], "Si97": [5.95, 2.17, 9.79], "Si98": [3.33, 9.64, 9.08], "Si99": [4.42, 10.41, 2.42], "Si100": [5.05, 9.92, 6.68], "Si101": [5.02, 5.05, 10.07], "Si102": [3.41, 5.94, 3.43], "Si103": [0.46, 10.37, 4.87], "Si104": [4.0, 0.22, 10.91], "Si105": [8.57, 1.3, 11.39], "Si106": [2.99, 0.63, 4.18], "Si107": [10.66, 2.5, 9.55], "Ti108": [7.66, 9.2, 2.18]}}, "gap_in_hse06_ev": 6.04, "gap_in_r2scan_ev": 4.88, "levels": [{"charges": "+1/0", "above_valence_edge_in_hse06_ev": 0.47, "below_conduction_edge_in_hse06_ev": 5.57, "above_valence_edge_in_r2scan_ev": -0.21, "notes_on_hse06": ["Here the spin changes on the atoms beside the Ti, and hardly on the Ti itself."]}, {"charges": "0/−1", "above_valence_edge_in_hse06_ev": 3.5, "below_conduction_edge_in_hse06_ev": 2.54, "above_valence_edge_in_r2scan_ev": 3.1}, {"charges": "−1/−2", "above_valence_edge_in_hse06_ev": 5.34, "below_conduction_edge_in_hse06_ev": 0.7, "above_valence_edge_in_r2scan_ev": 4.47}], "vertical_levels": [{"from_charge": "+1", "to_charge": "0", "above_valence_edge_in_hse06_ev": 2.55, "below_conduction_edge_in_hse06_ev": 3.49}, {"from_charge": "0", "to_charge": "−1", "above_valence_edge_in_hse06_ev": 4.98, "below_conduction_edge_in_hse06_ev": 1.06}, {"from_charge": "−1", "to_charge": "0", "above_valence_edge_in_hse06_ev": 1.87, "below_conduction_edge_in_hse06_ev": 4.17}, {"from_charge": "−1", "to_charge": "−2", "above_valence_edge_in_hse06_ev": 6.39, "below_conduction_edge_in_hse06_ev": -0.35, "notes_on_hse06": ["Here it lies within the conduction band."]}, {"from_charge": "−2", "to_charge": "−1", "above_valence_edge_in_hse06_ev": 4.1, "below_conduction_edge_in_hse06_ev": 1.93}], "u_by_charge_in_hse06_ev": {"−1": 1.84}, "states_in_hse06": [{"charge": "+1", "unpaired_electrons": 1, "carriers": "on or beside the defect", "lowest_of_the_charges_tried_at_fermi_levels": "below 0.47 eV", "formation_energy_in_r2scan_ev": 2.32, "correction_included_in_hse06_ev": 0.0, "bonds_of_the_added_Ti": "O at 1.76, O at 1.86, O at 2.02, O at 2.05, O at 2.07, O at 2.44 Å", "atoms_with_most_spin": [{"atom": "O79", "spin": 0.68, "from_the_added_atom_angstrom": 2.4, "bonds": "Hf at 2.16, Hf at 2.17, Ti at 2.44 Å"}, {"atom": "O58", "spin": 0.31, "from_the_added_atom_angstrom": 2.8, "bonds": "Hf at 1.95, Hf at 2.04 Å"}], "other_minima": [{"uncorrected_energy_over_this_in_hse06_ev": -0.35, "unpaired_electrons": 1, "carriers": "some trapped elsewhere in the film"}, {"uncorrected_energy_over_this_in_hse06_ev": 0.22, "unpaired_electrons": 1}], "unpaired_electrons_tried_in_either_method": [1], "starts": {"HSE06": 4, "r²SCAN": 10}, "largest_force_ev_per_angstrom": 0.023, "relaxed_positions_of_atoms_that_moved_over_0.15_angstrom": {"Hf8": [7.18, 6.49, 11.26], "O22": [6.0, 9.87, 2.5], "O37": [9.41, 8.96, 1.36], "O39": [8.7, 10.29, 9.41], "O50": [5.35, 5.85, 11.31], "O54": [0.55, 8.53, 1.05], "O55": [7.7, 8.25, 3.92], "O58": [7.45, 6.78, 1.76], "O67": [8.05, 4.62, 0.15], "O76": [8.8, 8.71, 6.48], "O79": [7.41, 8.62, 11.6], "Ti108": [7.72, 9.54, 2.37]}}, {"charge": "0", "unpaired_electrons": 0, "lowest_of_the_charges_tried_at_fermi_levels": "above 0.47 eV and below 3.50 eV", "formation_energy_in_r2scan_ev": 2.1, "bonds_of_the_added_Ti": "O at 1.78, O at 2.02, O at 2.05, O at 2.05, O at 2.05, O at 2.16, O at 2.55 Å", "other_minima": [{"uncorrected_energy_over_this_in_hse06_ev": 0.18, "unpaired_electrons": 0}], "unpaired_electrons_tried_in_either_method": [0], "starts": {"HSE06": 2, "r²SCAN": 11}, "largest_force_ev_per_angstrom": 0.022, "relaxed_positions_of_atoms_that_moved_over_0.15_angstrom": {"O23": [10.58, 7.25, 11.46], "O37": [9.48, 9.03, 1.43], "O79": [7.52, 8.9, 11.58]}}, {"charge": "−1", "unpaired_electrons": 1, "carriers": "on or beside the defect", "lowest_of_the_charges_tried_at_fermi_levels": "above 3.50 eV and below 5.34 eV", "formation_energy_in_r2scan_ev": 5.2, "correction_included_in_hse06_ev": 0.31, "bonds_of_the_added_Ti": "O at 1.81, O at 2.04, O at 2.13, O at 2.16, O at 2.17 Å", "atoms_with_most_spin": [{"atom": "Ti108", "spin": 0.93}], "other_minima": [{"uncorrected_energy_over_this_in_hse06_ev": 0.22, "unpaired_electrons": 1}], "unpaired_electrons_tried_in_either_method": [1], "starts": {"HSE06": 3, "r²SCAN": 12}, "largest_force_ev_per_angstrom": 0.03, "relaxed_positions_of_atoms_that_moved_over_0.15_angstrom": {"Hf1": [6.78, 6.16, 3.47], "Hf2": [9.71, 10.22, 7.42], "Hf4": [10.47, 5.73, 9.98], "Hf7": [9.14, 8.88, 10.19], "Hf8": [7.19, 6.59, 11.2], "Hf11": [1.06, 1.47, 1.39], "Hf14": [5.97, 5.44, 7.08], "Hf16": [9.4, 0.52, 2.69], "O18": [6.61, 9.68, 6.24], "O20": [6.08, 5.45, 9.12], "O21": [7.09, 1.52, 10.65], "O22": [5.91, 9.74, 2.36], "O23": [10.87, 6.68, 11.65], "O24": [10.4, 7.25, 2.92], "O26": [6.89, 7.18, 6.96], "O30": [7.33, 4.05, 2.83], "O33": [4.76, 9.82, 8.34], "O34": [10.08, 5.47, 7.86], "O37": [9.46, 8.78, 0.89], "O38": [0.81, 3.44, 1.28], "O39": [8.7, 10.41, 9.1], "O41": [8.76, 6.87, 9.89], "O44": [4.69, 0.98, 9.79], "O46": [4.88, 6.01, 3.07], "O49": [3.07, 7.27, 4.4], "O50": [5.35, 5.93, 11.46], "O51": [6.42, 5.03, 5.11], "O54": [0.55, 8.51, 0.94], "O55": [7.13, 7.85, 4.43], "O58": [7.38, 7.01, 1.74], "O59": [11.0, 0.25, 1.6], "O61": [2.85, 4.61, 4.21], "O65": [5.27, 3.42, 10.6], "O67": [7.85, 4.59, 0.26], "O68": [8.05, 10.74, 3.8], "O69": [2.35, 6.35, 2.21], "O72": [8.8, 0.34, 6.33], "O73": [10.42, 8.57, 8.62], "O75": [2.5, 1.01, 11.22], "O76": [8.95, 8.74, 6.28], "O79": [7.33, 8.68, 11.06], "O84": [9.8, 4.05, 1.94], "O85": [8.33, 2.08, 1.36], "O87": [11.4, 4.92, 3.69], "Si91": [7.46, 8.26, 5.94], "Si96": [8.28, 3.75, 1.55], "Si101": [4.96, 4.97, 10.23], "Ti108": [7.46, 9.14, 1.64]}}, {"charge": "−2", "unpaired_electrons": 2, "carriers": "on or beside the defect", "lowest_of_the_charges_tried_at_fermi_levels": "above 5.34 eV", "formation_energy_in_r2scan_ev": 9.67, "correction_included_in_hse06_ev": 1.02, "bonds_of_the_added_Ti": "O at 1.94, O at 2.18, O at 2.23, O at 2.23, O at 2.24 Å", "atoms_with_most_spin": [{"atom": "Ti108", "spin": 1.66}], "other_minima": [{"uncorrected_energy_over_this_in_hse06_ev": 0.06, "unpaired_electrons": 2}], "unpaired_electrons_tried_in_either_method": [0, 2], "starts": {"HSE06": 2, "r²SCAN": 22}, "largest_force_ev_per_angstrom": 0.042, "relaxed_positions_of_atoms_that_moved_over_0.15_angstrom": {"Hf1": [6.79, 6.19, 3.44], "Hf2": [9.72, 10.22, 7.41], "Hf4": [10.55, 5.72, 10.0], "Hf7": [9.0, 8.82, 10.14], "Hf8": [7.16, 6.49, 11.15], "Hf11": [1.07, 1.48, 1.39], "Hf14": [6.0, 5.46, 7.07], "Hf16": [9.4, 0.51, 2.69], "O18": [6.61, 9.7, 6.26], "O20": [6.07, 5.41, 9.12], "O21": [7.1, 1.5, 10.66], "O23": [11.02, 6.52, 11.71], "O24": [10.42, 7.28, 2.88], "O25": [0.58, 6.67, 8.73], "O26": [6.93, 7.21, 7.01], "O30": [7.32, 4.03, 2.84], "O33": [4.76, 9.85, 8.35], "O34": [10.15, 5.46, 7.84], "O37": [9.51, 8.65, 0.7], "O38": [0.8, 3.45, 1.27], "O39": [8.7, 10.43, 9.07], "O41": [8.83, 6.76, 9.94], "O43": [3.49, 10.19, 10.65], "O44": [4.71, 0.93, 9.79], "O46": [4.88, 5.99, 3.06], "O49": [3.09, 7.29, 4.4], "O50": [5.31, 5.84, 11.47], "O51": [6.44, 5.05, 5.11], "O55": [7.08, 7.83, 4.47], "O58": [7.38, 6.9, 1.68], "O59": [11.02, 0.26, 1.62], "O61": [2.84, 4.63, 4.22], "O64": [8.84, 5.58, 4.21], "O65": [5.24, 3.36, 10.57], "O67": [7.81, 4.47, 0.24], "O68": [8.06, 10.77, 3.85], "O69": [2.36, 6.36, 2.22], "O72": [8.82, 0.37, 6.34], "O73": [10.34, 8.52, 8.55], "O76": [8.94, 8.8, 6.21], "O79": [7.19, 8.51, 10.86], "O84": [9.78, 4.02, 1.95], "O85": [8.32, 2.05, 1.38], "O87": [11.4, 4.95, 3.66], "O88": [7.85, 4.32, 7.02], "Si91": [7.46, 8.28, 5.95], "Si92": [10.35, 6.14, 4.06], "Si95": [10.67, 7.66, 1.31], "Si96": [8.26, 3.72, 1.56], "Si97": [5.85, 2.06, 9.83], "Si100": [5.08, 10.01, 6.8], "Si101": [4.94, 4.92, 10.22], "Ti108": [7.5, 9.12, 1.55]}}]}